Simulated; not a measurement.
{"formula": "NaNi3O6", "space_group": "C2/m", "property": "Bader charges", "method": {"name": "r²SCAN+U (U = 2.4 eV on Ni), with Bader's analysis of the density", "program": "our DFT code", "known_error": "In our tests on over 100 crystals, our DFT code's and VASP's mean charges of an element differed by 0.01 e in the median, and by about 0.3 e at most, in perchlorates, where our DFT code's match a calculation with all the electrons."}, "notes": ["Sites are numbered by element in the order of the structure's list, and are given only where an element's atoms differ by 0.05 e or more.", "A Bader charge is not an oxidation state: in a salt it's usually smaller, and in an alloy it also counts how the atoms share the space.", "Our own script averages the atoms' charges, and gives any maximum of the density on a bond between two like atoms of a non-metal or metalloid to those atoms.", "The remaining notes are on the crystal's structure and ground state.", "In our tests on oxides, the gap in r²SCAN with a U missed measured ones by 0.5 eV on average, and was about as often too wide as too narrow.", "r²SCAN+U can choose the wrong magnetic order, or give one to a crystal that really has none."], "caution": "The crystal's structure or ground state is in some doubt; see the notes after the results.", "values": {"mean_charges_e": {"Na": 0.9, "Ni": 1.51, "O": -0.91}, "charges_of_unlike_sites_e": {"Ni1": 1.46, "Ni2": 1.54}, "mean_basin_volumes_Å3": {"Na": 9.3, "Ni": 6.9, "O": 13.4}}, "structure": {"cell": {"a": 4.914, "b": 8.298, "c": 5.901, "beta": 107.41}, "sites": [["Na", "2a", 0, 0, 0], ["Ni", "2d", 0, 0.5, 0.5], ["Ni", "4h", 0, 0.1661, 0.5], ["O", "4i", 0.2034, 0, 0.6803], ["O", "8j", 0.2326, 0.3334, 0.6691]], "relaxed_in": "r²SCAN+U (U = 2.4 eV on Ni)", "starting_structure": "a calculated one, made by putting other elements into a structure from the Materials Project or the Crystallography Open Database and relaxing it with the learned potential PET-OMat"}, "ground_state": {"method": "r²SCAN+U", "program": "our DFT code", "energy_above_hull_meV_per_atom": 21, "magnetic_order": "ferromagnetic", "kind_of_order_is_decided_in_this_method": false}, "notes_on_the_results": {"notes": ["The basins leave out 4% of the cell, where the density is under 0.001 electrons per bohr³.", "The remaining notes are on the crystal's structure and ground state.", "The magnetic order is undecided, since the lowest states are too close to rank with confidence.", "The gap depends on the order: in r²SCAN+U and on the same k-points, another state, with opposed spins and no net moment, has a gap that is 0.09 eV wider."]}, "run_times": {"this_property": ["Our DFT code, r²SCAN+U single point with Bader charges (10 atoms, 384 k-points, spin-polarised): 33 s on 16 vCPUs (Intel Xeon)."]}}